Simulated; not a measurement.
{"formula": "FeNi4Al", "space_group": "C2/m", "property": "magnetocrystalline anisotropy and orbital moments", "method": {"name": "r²SCAN with spin–orbit coupling, in the projected form, by second variation, summed by tetrahedra", "program": "dft", "known_error": "On 20 ferromagnetic metals in our tests, given their measured structures and orders, it had the measured easy direction for 16 and the anisotropy constant within a factor of two for 10, but another order can reverse its sign. r²SCAN has no unique form for spins that can tilt. On 60 random magnets with small cells, in the DFT code but with smearing, older PAW data and coarser k-meshes, the spin–orbit part in its multicollinear form, which we trust less, differed from the projected form's by a median of 21%, and had the other sign for 6. In the projected form, second variation came within 10% of self-consistent runs for 56 of the 58 of those that had both."}, "notes": ["The anisotropy is for 0 K, and includes the dipolar energy. We haven't tested the orbital moments against measurements.", "An element's sites are numbered as they come in the structure.", "The remaining notes are on the crystal's structure and ground state.", "r²SCAN puts the magnetic metals Cr, Fe and Co too low in energy beside many of their compounds, so one that has been made can seem unstable, most of all where that element is among its competing phases.", "r²SCAN can give a metal moments that are too large, or that the real one lacks, and can choose the wrong order."], "structure": {"cell": {"a": 8.405, "b": 2.611, "c": 6.621, "beta": 113.08}, "sites": [["Fe", "2a", 0, 0, 0], ["Ni", "4i", 0.3333, 0, 0.1657], ["Ni", "4i", 0.3362, 0, 0.6696], ["Al", "2c", 0, 0, 0.5]], "relaxed_in": "r²SCAN", "starting_structure": "a calculated one from the Alexandria database"}, "values": {"anisotropy_constant_MJ_per_m3": 0.0096, "anisotropy_energy_meV_per_magnetic_atom": 0.004, "hard_axis": "[0.27 0 1]", "direction_is_clear_of_the_k_point_error": false, "orbital_moments_μB": {"spins along [1 0 0.07]": {"Fe": 0.055, "Ni1": 0.034, "Ni2": 0.033}, "spins along b": {"Fe": 0.042, "Ni1": 0.025, "Ni2": 0.023}}}, "ground_state": {"method": "r²SCAN", "program": "dft", "energy_above_hull_meV_per_atom": 86, "magnetic_order": "antiferromagnetic"}, "notes_on_the_results": {"notes": ["In the calculated order, spins are parallel out to 5.75 Å, and opposed in all of the Fe–Fe pairs at 6.43 Å and in all at 6.62 Å. The real crystal's pattern can be another.", "Spin–orbit coupling is added to the collinear state by second variation. In r²SCAN the spin moments within atomic spheres are Fe ±3.07, Ni1 ±0.48, Ni2 ±0.42 μB. The magnetic atoms are taken to be those of Fe.", "The easiest direction comes out as [1 0 0.07]. Spins along b cost 0.0040 meV per magnetic atom more, and along [0.27 0 1], the hardest, 0.3370. The barrier between the first two is K = 0.010 MJ/m³, to within about 0.016 from the k-points and how they are summed. K is too near its error, so which direction is easier isn't settled.", "In meV per magnetic atom, the energy along b less that along [1 0 0.07] is made of +0.063 from spin–orbit coupling in second variation with smearing, −0.013 from removing the smearing and −0.047 from the dipolar fields between the atoms (without a sample's shape). Half the change in each element's spin–orbit energy is Fe +0.079, Ni −0.014, Al +0.001. That splits what two elements cause together equally between them, and would add up to the first part if second order were exact.", "Orbital moments are means over a site's atoms, projected on orthogonalised (Löwdin) atomic orbitals, in second variation, and positive where parallel to the atom's spin.", "The dipolar part is summed over the spin density of the run without spin–orbit coupling. It leaves out each atom's field on itself, taking an atom to be all the points that lie nearest to it. With touching spheres as the atoms, it would be −0.046 meV per magnetic atom, in place of −0.047.", "In its projected form, r²SCAN sees the spin density only along the direction that is being tested, so a tilt of the spins away from that direction has no exchange field.", "The finest k-mesh has 3,000 points. The directions' energies are summed on it by tetrahedra, which have no smearing but converge more slowly with the k-mesh. The density, the spin and orbital moments and the elements' shares have a Gaussian smearing of 0.1 eV. The PAW data and the cutoff, of 561 eV, are the defaults of the DFT code."]}, "run_times": {"this_property": ["r²SCAN single point (12 atoms, 375 k-points, spin-polarised): 16 s on 8 vCPUs (Intel Xeon).", "NumPy and SciPy, dipolar sum over the spin density: 3 s on 8 vCPUs (Intel Xeon).", "r²SCAN single point with force-theorem magnetic anisotropy, continued from the converged state (12 atoms, 375 k-points, 3,000-point k-mesh for the non-self-consistent bands, spin-polarised): 5.4 min on 8 vCPUs (Intel Xeon).", "Together these used 46 vCPU-minutes."]}}